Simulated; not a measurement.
{"formula": "NbOI2", "space_group": "C2", "property": "one free layer's structure and bands, and the energy to peel it off the crystal", "method": {"name": "r²SCAN+rVV10, with HSE06 for the gap that is marked so", "program": "dft", "known_error": "In our tests its exfoliation energies lay within the wide scatter of measurements for three crystals and 35% under the one measurement for a fourth, the gaps of 11 monolayers were on average a fifth narrower than tunnelling spectra give on a substrate (which itself narrows them), and the ionisation energies of three dichalcogenides were within 0.15 eV of the usual values on a substrate, so that with the narrow gaps their affinities came out 0.4 to 0.6 eV too large, while wide-gap BN's ionisation energy was 1.5 eV too small. Those tests were all without HSE06."}, "notes": ["X lies along the layer's a, and Y along its b.", "The layer's other figures leave out spin–orbit coupling.", "The shortest contact between the crystal's layers is I–I.", "The layer was relaxed with about 14 Å of vacuum between its images, keeping its symmetry, and wasn't tested for distortions or unstable vibrations. Its cell is converged to about 0.3% by its stress, with any steps made between relaxations in fixed cells.", "The space group and the ground state are the bulk crystal's, as are the sizes of the errors in the later notes, though their warnings about the method hold for the layer too."], "caution": "Some of these results are doubtful; see the notes after them.", "structure": {"free_layer": {"layer_group_in_its_standard_setting": "pm2m", "cell": {"a": 3.899, "b": 7.51, "gamma": 90.0}, "columns": ["element", "x", "y", "height_Å"], "atoms": [["Nb", 0.0169, 0.2075, 0.0], ["Nb", 0.0169, 0.7925, 0.0], ["O", 0.4867, 0.2116, 0.0], ["O", 0.4867, 0.7884, 0.0], ["I", 0.9839, 0.0, -2.298], ["I", 0.9786, 0.5, -1.879], ["I", 0.9786, 0.5, 1.879], ["I", 0.9839, 0.0, 2.298]], "relaxed_in": "r²SCAN+rVV10"}, "bulk_crystal": {"cell": {"a": 15.341, "b": 3.898, "c": 7.527, "beta": 105.36}, "sites": [["Nb", "4c", 0.0005, 0, 0.2924], ["O", "4c", 0.0008, 0.4703, 0.2877], ["I", "4c", 0.1275, 0.9622, 0.0677], ["I", "4c", 0.1546, 0.9665, 0.5856]], "relaxed_in": "r²SCAN+rVV10", "starting_structure": "a calculated one from the Materials Project"}}, "values": {"exfoliation_energy_meV_per_Å2": 16.1, "exfoliation_energy_meV_per_atom": 59, "layer_band_gap_eV": 1.16, "layer_gap_is_direct": null, "layer_least_direct_gap_eV": 1.2, "layer_least_direct_gap_at": "Γ", "layer_band_gap_hse06_eV": 1.8, "layer_band_gap_with_spin_orbit_eV": 1.1, "layer_ionisation_energy_eV": 5.54, "layer_electron_affinity_eV": 4.38, "layer_magnetic_order": "none", "layer_thickness_between_outermost_nuclei_Å": 4.6, "layer_strain_when_freed_percent": {"least": -0.2, "greatest": 0.0}, "layer_spacing_in_the_crystal_Å": 7.4, "shortest_contact_between_layers_Å": 4.0}, "ground_state": {"method": "r²SCAN+rVV10", "program": "dft", "energy_above_hull_meV_per_atom": 0, "magnetic_order": "none"}, "notes_on_the_results": {"notes": ["The layer's gap comes out indirect, with its valence top at X and its conduction bottom at Y, but by under 0.1 eV, too little for the method to settle.", "In HSE06, by the DFT code, at the same positions and without spin–orbit coupling, the layer's gap is 1.80 eV, direct or nearly so. The crystal's gap in HSE06 is 1.69 eV.", "In the DFT code's r²SCAN+rVV10, the layer's gap is 1.10 eV with spin–orbit coupling and 1.16 eV without.", "The remaining notes are on the crystal's structure and ground state.", "At its size, the gap in r²SCAN+rVV10 is typically 20 to 40% too narrow, by our tests, and can be under half the real one."]}, "run_times": {"this_property": ["r²SCAN+rVV10 single point, 6 runs (8 atoms): from 13 s (18 k-points, cell with vacuum) to 19 s (72 k-points) on 4 vCPUs (AMD EPYC), summing to 1.7 min.", "r²SCAN+rVV10 relaxation in a fixed cell, 4 runs (8 atoms, 18 k-points, cell with vacuum): from 20 s (5 steps) to 27 s (6 steps) on 4 vCPUs (AMD EPYC), summing to 98 s.", "r²SCAN+rVV10 single point with band energies, 4 runs (8 atoms, 18 k-points, cell with vacuum): from 11 s (bands at 45 k-points) to 16 s (bands at 33 k-points) on 16 vCPUs (AMD EPYC), summing to 55 s.", "HSE06 single point with band energies (8 atoms, 30 k-points, bands at 5 k-points): 40 s on 32 vCPUs (AMD EPYC).", "HSE06 single point with band energies (8 atoms, 80 k-points, bands at 2 k-points): 35 s on 16 vCPUs (AMD EPYC).", "r²SCAN+rVV10+SOC single point with band energies (8 atoms, 12 k-points, bands at 13 k-points, cell with vacuum): 18 s on 16 vCPUs (AMD EPYC).", "Together these used 63 vCPU-minutes."]}}